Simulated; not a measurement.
{"formula": "Hf5In3B", "space_group": "P6_3/mcm", "property": "relaxed structure and formation energy", "method": {"name": "r²SCAN", "program": "dft", "known_error": "On alloys and other crystals with few anions or none in our tests, it missed measured formation enthalpies by 0.05 eV per atom and volumes by 1.5% on average. Its competing phases and elements may have used any of our builds. Put on one zero, their energies agreed within 0.13 meV per atom in nine of ten, but about one magnetic run in fifty ended in another state."}, "notes": ["A learned potential took the relaxation's first steps, and DFT finished it. No distortion of lower symmetry was looked for, except any that an order of spins or orbitals brings, so the crystal may be unstable against one.", "The values with spin–orbit coupling rest on a further run, with no atom moved. All the others leave it out.", "The hull is built from a list of measured and predicted phases of these elements, in the same method. Most of those were relaxed by a learned potential and then loosely by DFT, which in a few left the potential's cell as it was.", "In our tests the cohesive energies of 22 transition metals missed by 0.4 eV per atom on average, and a compound carries its elements' errors in proportion.", "The states at the Fermi level are averaged over about 0.1 eV.", "A label such as Hf1 counts that element's sites, in the structure's order.", "Our list of phases has no other structure of this formula, so none was compared."], "values": {"formation_energy_eV_per_atom": -0.396, "energy_above_hull_meV_per_atom": 0, "cohesive_energy_eV_per_atom": 5.42, "band_gap_eV": 0.0, "states_at_fermi_level_per_eV_per_atom": 0.48, "unenhanced_sommerfeld_coefficient_mJ_per_K2_per_mol_of_atoms": 1.14, "density_g_per_cm3": 11.53, "volume_Å3_per_atom": 19.96, "magnetic_order": "none", "formation_energy_with_spin_orbit_eV_per_atom": -0.4, "band_gap_with_spin_orbit_eV": 0.0, "states_at_fermi_level_with_spin_orbit_per_eV_per_atom": 0.49, "dimensions_of_bonding": 3, "is_polar": false, "nearest_neighbours_Å": {"Hf–B": 2.4, "Hf–Hf": 2.86, "Hf–In": 2.94}, "neighbours": {"Hf1": "8 Hf (2 at 2.86 and 6 at 3.68 Å) and 6 In at 2.97 Å", "Hf2": "2 B at 2.40 Å (73° apart), 5 In (2 at 2.94 and 3 at 3.21 Å) and 10 Hf (2 at 3.33, 4 at 3.45 and 4 at 3.68 Å)", "In": "9 Hf (2 at 2.94, 4 at 2.97 and 3 at 3.21 Å) and 2 In at 3.35 Å", "B": "6 Hf at 2.40 Å [BHf₆ octahedron]"}, "lowest_mixture_of_other_formulas": [{"formula": "Hf5In3", "space_group": "P4/mmm", "share_of_atoms": 0.667, "formation_energy_eV_per_atom": -0.231, "structure_is_from": "Alexandria"}, {"formula": "Hf2InB2", "space_group": "P-6m2", "share_of_atoms": 0.278, "formation_energy_eV_per_atom": -0.781, "structure_is_from": "our own calculations"}, {"formula": "HfIn", "space_group": "P4/mmm", "share_of_atoms": 0.056, "formation_energy_eV_per_atom": -0.257, "structure_is_by_analogy": true}], "energy_above_that_mixture_meV_per_atom": -11}, "structure": {"cell": {"a": 8.514, "c": 5.722}, "sites": [["Hf", "4d", "1/3", "2/3", 0], ["Hf", "6g", 0.2256, 0, 0.25], ["In", "6g", 0.6026, 0, 0.25], ["B", "2b", 0, 0, 0]], "relaxed_in": "r²SCAN", "before_relaxation": {"source": "a guess, made by putting other elements into another crystal's structure, and relaxing or resizing it with learned potentials", "space_group": "P6_3/mcm", "cell": {"a": 8.509, "c": 5.692}, "sites": [["Hf", "4d", "1/3", "2/3", 0], ["Hf", "6g", 0.2262, 0, 0.25], ["In", "6g", 0.6012, 0, 0.25], ["B", "2b", 0, 0, 0]]}}, "notes_on_the_results": {"notes": ["The formation energy is relative to hcp Hf, tetragonal In and α-rhombohedral B.", "The relaxed crystal is itself among the listed phases, one built by analogy with a form of Hf₅Pb₃B.", "No lower state came from starting with parallel or opposed spins. The first, coarse run had moments, which died in the relaxation."]}, "run_times": {"relaxation_and_ground_state": ["The learned potential PET-MAD, first guess at the structure, which DFT may not use (18 atoms): 11 s on 4 vCPUs (AMD EPYC).", "r²SCAN single point, 7 runs (18 atoms): from 17 s (96 k-points, light settings) to 83 s (96 k-points, spin-polarised, light settings) on 4 vCPUs (Intel Xeon), summing to 6.1 min.", "r²SCAN single point, 4 runs: from 11 s (18 atoms, 324 k-points) to 73 s (36 atoms, 48 k-points, spin-polarised, light settings) on 16 vCPUs (Intel Xeon), summing to 2.1 min.", "r²SCAN relaxation, 3 runs (18 atoms): from 18 s (324 k-points, 4 steps) to 56 s (175 k-points, spin-polarised, 5 steps) on 16 vCPUs (Intel Xeon), summing to 1.9 min.", "r²SCAN single point with band energies (18 atoms, 175 k-points, bands at 78 k-points): 19 s on 16 vCPUs (Intel Xeon).", "r²SCAN single point with density of states (18 atoms, 80 k-points, 640-point k-mesh for the density of states): 14 s on 16 vCPUs (Intel Xeon).", "r²SCAN+SOC single point with density of states (18 atoms, 80 k-points, 640-point k-mesh for the density of states): 70 s on 16 vCPUs (Intel Xeon).", "Together these used 2.0 vCPU-hours."]}}